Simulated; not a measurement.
{"formula": "BaRhGa", "space_group": "P2_13", "property": "relaxed structure and formation energy", "method": {"name": "r²SCAN", "program": "dft", "known_error": "On alloys and other crystals with few anions or none in our tests, it missed measured formation enthalpies by 0.05 eV per atom and volumes by 1.5% on average. Its competing phases and elements may have used any of our builds. Put on one zero, their energies agreed within 0.13 meV per atom in nine of ten, but about one magnetic run in fifty ended in another state."}, "notes": ["A learned potential took the relaxation's first steps, and DFT finished it. No distortion of lower symmetry was looked for, except any that an order of spins or orbitals brings, so the crystal may be unstable against one.", "The hull is built from a list of measured and predicted phases of these elements, in the same method. Most of those were relaxed by a learned potential and then loosely by DFT, which in a few left the potential's cell as it was.", "In our tests the cohesive energies of 22 transition metals missed by 0.4 eV per atom on average, and a compound carries its elements' errors in proportion.", "The states at the Fermi level are averaged over about 0.1 eV.", "The formation energy is relative to bcc Ba, fcc Rh and α-Ga."], "structure": {"cell": {"a": 6.791}, "sites": [["Ba", "4a", 0.0912, 0.0912, 0.0912], ["Rh", "4a", 0.8347, 0.8347, 0.8347], ["Ga", "4a", 0.4002, 0.4002, 0.4002]], "relaxed_in": "r²SCAN", "before_relaxation": {"source": "a calculated one from the Alexandria database", "space_group": "P2_13", "cell": {"a": 6.843}, "sites": [["Ba", "4a", 0.0945, 0.0945, 0.0945], ["Rh", "4a", 0.8314, 0.8314, 0.8314], ["Ga", "4a", 0.4011, 0.4011, 0.4011]]}}, "values": {"formation_energy_eV_per_atom": -0.594, "energy_above_hull_meV_per_atom": 59, "cohesive_energy_eV_per_atom": 4.03, "band_gap_eV": 0.0, "states_at_fermi_level_per_eV_per_atom": 0.58, "unenhanced_sommerfeld_coefficient_mJ_per_K2_per_mol_of_atoms": 1.36, "density_g_per_cm3": 6.57, "volume_Å3_per_atom": 26.1, "magnetic_order": "none", "dimensions_of_bonding": 3, "is_polar": false, "nearest_neighbours_Å": {"Rh–Ga": 2.45, "Ba–Rh": 3.02}, "neighbours": {"Ba": "4 Rh (1 at 3.02 and 3 at 3.37 Å) and 7 Ga (3 at 3.58, 1 at 3.63 and 3 at 3.69 Å)", "Rh": "3 Ga at 2.45 Å and 4 Ba (1 at 3.02 and 3 at 3.37 Å)", "Ga": "3 Rh at 2.45 Å and 7 Ba (3 at 3.58, 1 at 3.63 and 3 at 3.69 Å)"}, "lowest_mixture_of_other_formulas": [{"formula": "BaRh2Ga2", "space_group": "Fddd", "share_of_atoms": 0.556, "formation_energy_eV_per_atom": -0.747, "structure_is_by_analogy": true}, {"formula": "Ba2RhGa", "space_group": "Cm", "share_of_atoms": 0.444, "formation_energy_eV_per_atom": -0.483, "structure_is_from": "OQMD"}], "energy_above_that_mixture_meV_per_atom": 35}, "notes_on_the_results": {"notes": ["The crystal lies 59 meV per atom above another structure of this formula, one from OQMD in space group P4/nmm. That structure has a formation energy of −0.653 eV per atom and 27.1 Å³ per atom, and is listed with 6 atoms in its primitive cell. On its own mesh of k-points, that structure's gap is zero in r²SCAN.", "No lower state came from starting with parallel or opposed spins."]}, "run_times": {"relaxation_and_ground_state": ["The learned potential PET-MAD, first guess at the structure, which DFT may not use (12 atoms): 13 s on 4 vCPUs (Intel Xeon).", "r²SCAN single point, 7 runs (12 atoms): from 16 s (128 k-points, light settings) to 46 s (250 k-points) on 4 vCPUs (Intel Xeon), summing to 3.5 min.", "r²SCAN single point, 5 runs (spin-polarised, light settings): from 22 s (24 atoms, 54 k-points) to 35 s (24 atoms, 64 k-points) on 16 vCPUs (Intel Xeon), summing to 2.2 min.", "r²SCAN relaxation (12 atoms, 128 k-points, 5 steps): 12 s on 16 vCPUs (Intel Xeon).", "r²SCAN single point with band energies (12 atoms, 128 k-points, bands at 58 k-points): 20 s on 16 vCPUs (Intel Xeon).", "Together these used 59 vCPU-minutes."]}}